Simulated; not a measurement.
{"formula": "Na2CoH2F8", "space_group": "C2/m", "property": "band gap", "method": {"name": "HSE06, without phonons or spin–orbit coupling", "program": "dft", "known_error": "In our tests on 44 magnetic insulators of 3d metals, HSE06 missed the measured gap, mostly an edge of absorption, by 0.7 eV on average, and was usually too wide."}, "notes": ["Excitations within a partly filled d shell can absorb light far below this gap.", "Coordinates of k are in the reciprocal axes of the conventional cell.", "The remaining notes are on the crystal's structure and ground state.", "r²SCAN+U can choose the wrong magnetic order, or give one to a crystal that really has none."], "caution": "The crystal's structure or ground state is in some doubt; see the notes after the results.", "values": {"band_gap_eV": 3.83, "gap_type": "direct", "valence_top_at": "zone-boundary point k = (0, 1, 0)", "conduction_bottom_at": "zone-boundary point k = (0, 1, 0)", "least_direct_gap_eV": 3.83, "sizes_of_the_largest_moments_within_atomic_spheres_μB": {"Co": 0.89}}, "structure": {"cell": {"a": 7.333, "b": 7.832, "c": 5.279, "beta": 114.86}, "sites": [["Na", "4g", 0, 0.2613, 0], ["Co", "2c", 0, 0, 0.5], ["H", "4i", 0.3468, 0, 0.287], ["F", "4i", 0.1371, 0, 0.2808], ["F", "4i", 0.4558, 0, 0.2314], ["F", "8j", 0.1583, 0.1602, 0.7198]], "relaxed_in": "r²SCAN+U (U = 2.3 eV on Co)", "starting_structure": "a guess, made by putting other elements into another crystal's structure, and relaxing or resizing it with learned potentials"}, "ground_state": {"method": "r²SCAN+U", "program": "dft", "energy_above_hull_meV_per_atom": 0, "band_gap_eV": 2.22, "magnetic_order": "ferromagnetic", "kind_of_order_is_decided_in_this_method": false}, "notes_on_the_results": {"notes": ["Both edges belong to the minority spin.", "The remaining notes are on the crystal's structure and ground state.", "The magnetic order is undecided, since the lowest states are too close to rank with confidence.", "The gap depends on the order: in r²SCAN+U and on the same k-points, another state, with opposed spins and no net moment, has a gap that is 0.07 eV wider."]}, "run_times": {"this_property": ["HSE06 single point with band energies (13 atoms, 48 k-points, bands at 3 k-points, spin-polarised): 43 s on 16 vCPUs (Intel Xeon)."]}}